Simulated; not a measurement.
{"formula": "NaH3Se2O6", "space_group": "P2_1/c", "property": "an insulator's band gap by Slater's half-occupation idea, a semilocal stand-in for GW", "method": {"name": "the DFT-1/2 method, starting from the crystal as relaxed in r²SCAN", "program": "VASP 6.6.1; Quantum ESPRESSO 7.5 for the free atoms' tabulated potentials", "run_in": "PBEsol-1/2", "in_general": "Ferreira, Marques and Teles's method (2008) adds to PBEsol the change in an atom's potential on losing half an electron, cut off to give the widest gap. It is self-consistent, without spin–orbit coupling. Against Tran and Blaha's measured gaps (2017), ours average 0.3 eV too wide for 32 semiconductors (at worst 1.0), and too narrow for five wide-gap oxides (0.5), seven wide-gap halides (1.0), and copper(I) oxide and halides (0.9). Quantum ESPRESSO's atomic code gives that change in the potential, and VASP the levels. Our own scripts trim the change, add it to the PAW data, choose the shells and radii, and find the band edges.", "caveats": ["Its base functional and its rule for d shells were kept here partly because the alternatives overshot measured gaps further, and this crystal may have been among those compared.", "In the real crystal, each H lies in one of two places at random. Here a third of them lie midway between those places, and the rest in one of them."]}, "values": {"band_gap_in_PBEsol-1/2_in_eV": 5.68, "excess_of_the_least_direct_gap_over_the_band_gap_in_PBEsol-1/2_in_eV": 0.13}, "structure": {"cell": {"a": 5.804, "b": 4.853, "c": 11.564, "beta": 118.19}, "sites": [["Na", "2a", 0, 0, 0], ["H", "2b", 0.5, 0, 0], ["H", "4e", 0.2774, 0.0424, 0.6653], ["Se", "4e", 0.3274, 0.6195, 0.832], ["O", "4e", 0.1463, 0.7089, 0.1936], ["O", "4e", 0.332, 0.6741, 0.4531], ["O", "4e", 0.3519, 0.2099, 0.6415]], "relaxed_in": "r²SCAN", "starting_structure": "a calculated one from the Materials Cloud three-dimensional crystals database, as copied in the data set Massive Atomic Diversity"}, "notes_on_the_results": {"notes": ["Band gap in PBEsol-1/2, by VASP, on the structure that r²SCAN gave: 5.68 eV, indirect, from Γ to a point near k = (0.5, 0.18, 0). The least direct gap is 5.81 eV, at a point near k = (0.5, 0.26, 0). Here k is in the reciprocal axes of the conventional cell.", "In plain PBEsol, the valence top's projection on the atoms' orbitals is 79% O p and 11% Se p. Half an electron was taken from O 2p.", "The radius was scanned on a coarser k-mesh, where plain PBEsol gives a gap of 4.30 eV. With O 2p's potential cut off at 1.06, 1.24 and 1.45 Å, the gap is 5.41, 5.65 and 5.63 eV, so 1.33 Å was taken, at the peak of a curve through those.", "With the correction, the projection is 68% O p, 18% Se p and 11% Se s at the valence top, and 55% Se p and 24% O p at the conduction bottom.", "Band gap in r²SCAN itself, by our DFT code in the ground state: 4.75 eV, indirect, from the zone-boundary point k = (0, 0.5, 0.5) to a point near k = (0.5, 0.2, 0)."]}, "run_times": {"this_calculation": ["VASP, PBEsol-1/2 ground state and band-edge search, with the coarser runs that choose the correction (24 atoms, 36 k-points): 9.3 min on 16 vCPUs (AMD EPYC)."]}}